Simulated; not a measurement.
{"material": "amorphous SiO₂/largely crystalline HfO₂ with an oxide layer of 50% Tm and 50% Zr", "family": "dipole layers between amorphous silica and largely crystalline hafnia", "design": {"dopant": "Tm", "codopant": "Zr", "share": 50}, "added_cations_1e14_per_cm2": {"Tm": 3.63, "Zr": 3.63}, "method": "Learned potentials made this structure. NEP89 quenched the two films, and PET-MAD relaxed them, and then, with every mass set to 25 u, melted the middle of the stack at 5000 K, held it at 3200 K for 4.5 ps, cooled it to 1400 K in 9 ps and then to 100 K, and relaxed it. r²SCAN in our DFT code at 500 eV (PAW, Γ point, dipole correction) then relaxed it for up to 12 steps, towards 0.12 eV/Å. Atoms tagged 0 stayed where the potentials put them, and those tagged 2 moved as one body. The undoped stacks' and crystalline oxides' values were calculated beforehand in our DFT code, with the same PAW files. A threshold shift is the vacuum step of a blank, which is the same stack with a layer of HfO₂, less this stack's. The learned potential is poor for open 4f shells, so it melted Lu in place of Tm, and only the DFT relaxation tells the two apart. There Tm is trivalent, with its 4f electrons held in the core, so their levels are left out of the gap.", "check_against_measurements": "This method missed its check: for six elements, differences between mean shifts were 0.32 V off, where 0.25 was allowed and predicting no change gives 0.44. That supports a large change's direction, and not its size. The other quantities are unchecked. No measured shift was compared for Tm. No measured shift was compared for Zr.", "limits": "There is no silicon channel, gate metal or fixed charge, and the layer was put at the interface by hand. The potentials have no explicit long-range electrostatics. PET-MAD's energies favour large dipoles more than r²SCAN's do, so it probably exaggerates differences between layers. The slab's free faces can set its gap. The melt's height is fixed by an assumed volume for each oxide, which the added thickness mostly repeats.", "note": "This is one small glass. Its step scatters from glass to glass by 0.6 to 1.2 V, depending on the layer, so only the mean of many is a prediction. A state's shares are as our DFT code divides it among the atoms, and another division would give other shares.", "caution": "Some of these results are doubtful; see the notes after them.", "zero_of_the_shifts": "The blank only adds HfO₂ to HfO₂, which should shift nothing, yet its vacuum step lies 0.26 ± 0.05 V from that of the stack with no layer, for an unknown cause. So the zero of these shifts is unsure by about that much, and those from the blank were mostly more negative than the measured ones. This layer's mean shift is negative from the blank and positive from the stack with no layer, so the calculation doesn't show which way it moves a threshold.", "threshold_shift_of_all_cells_V": {"mean": -0.135, "standard_error": 0.071, "cells": 128, "mean_from_the_stack_with_no_layer": 0.13}, "r2SCAN": {"vacuum_step_hafnia_less_silica_eV": -2.527, "slab_gap_eV": 3.565, "highest_filled_state_shares": {"Si": 0.03, "O": 0.95, "Hf": 0.0, "Zr": 0.0, "Tm": 0.02}, "lowest_empty_state_shares": {"Si": 0.0, "O": 0.41, "Hf": 0.48, "Zr": 0.09, "Tm": 0.02}, "threshold_shift_V": 1.019, "largest_force_left_eV_per_angstrom": 0.095, "dopants": {"Tm": {"effective_coordination_number": 4.87, "oxygen_bond_angstrom": 2.199, "share_of_its_oxygens_on_Si": 0.39, "share_of_its_oxygens_on_Hf": 0.61}, "Zr": {"effective_coordination_number": 5.3, "oxygen_bond_angstrom": 2.06, "share_of_its_oxygens_on_Si": 0.21, "share_of_its_oxygens_on_Hf": 0.74}}, "Si_O_Si_bridges": 42, "oxygens_on_one_Si": 12, "O_O_bonds": 0}, "structure_from_the_learned_potentials": {"cell_angstrom": [10.5, 10.5, 29.0], "elements": "Si O O O O O O Si O Si O O Si O Si Si O O O O O O O Si O Si Si Si O Si O O Si O Si O O O Si Si O O O O O O Si Si O O O O O O Si Si O O O O O Si Si O O O O Si O Si O Si O Hf Hf O Hf Hf Hf O O Hf Hf O O Hf Hf O Hf O O O O O O O Hf O Hf Hf O O O Hf O O O O O O Hf O O Hf O O O Hf O O O Hf O O O Hf O Hf O O O O O O O Hf Hf O Hf Hf O O O O Zr O O O Zr O Tm Zr O O O O O O Tm O O O Zr Tm Tm O", "tags": "0001010101010001011001101010100111000001011010011110001100101100101111101222212122212212112121222111122122112211111112222221122111212121122121111111111111111111111111", "positions_angstrom": [[4.192, 7.309, 6.179], [10.113, 2.678, 6.855], [5.676, 0.878, 5.057], [2.726, 2.245, 18.27], [7.445, 2.252, 6.562], [5.154, 8.828, 15.76], [2.158, 2.069, 6.333], [6.351, 9.224, 11.136], [2.629, 6.923, 5.951], [2.22, 1.464, 12.216], [1.363, 6.406, 8.279], [1.848, 10.485, 11.702], [7.486, 5.762, 8.513], [6.693, 7.176, 8.4], [5.198, 10.013, 5.876], [8.522, 0.245, 9.728], [8.448, 8.192, 6.312], [7.707, 5.508, 10.098], [8.871, 6.19, 12.426], [10.499, 6.681, 5.912], [5.989, 3.708, 5.189], [3.949, 3.4, 9.65], [1.245, 8.552, 10.008], [3.377, 1.341, 7.129], [9.903, 10.467, 10.579], [1.363, 6.176, 6.652], [1.204, 8.075, 13.69], [5.959, 2.256, 5.939], [6.212, 4.397, 18.471], [1.162, 3.162, 7.015], [6.44, 9.789, 6.897], [1.48, 1.868, 13.612], [0.719, 7.033, 9.667], [1.903, 2.374, 10.929], [8.837, 1.728, 7.16], [5.156, 6.067, 5.819], [8.263, 9.516, 8.715], [6.666, 4.734, 7.559], [5.213, 7.354, 9.017], [1.797, 5.525, 12.123], [4.788, 8.552, 5.273], [5.431, 3.77, 11.678], [4.835, 5.938, 9.845], [4.737, 2.256, 7.039], [7.211, 0.097, 10.684], [1.644, 3.34, 8.57], [6.424, 5.077, 5.965], [4.878, 2.841, 12.897], [2.121, 7.422, 17.362], [3.854, 1.589, 12.489], [1.214, 5.934, 10.699], [8.926, 6.031, 7.83], [8.643, 1.626, 8.767], [3.774, 10.405, 6.545], [6.785, 8.786, 15.554], [8.416, 6.733, 10.978], [4.245, 7.67, 7.776], [7.83, 5.786, 5.464], [5.276, 8.637, 10.01], [1.404, 4.589, 6.328], [2.193, 9.181, 14.303], [0.632, 9.549, 11.158], [8.938, 6.659, 6.319], [8.978, 0.225, 6.547], [0.225, 8.705, 12.508], [2.813, 1.052, 8.626], [9.638, 7.208, 10.012], [2.617, 2.482, 9.491], [0.789, 4.459, 12.782], [4.395, 4.592, 10.672], [7.434, 7.991, 11.232], [8.029, 9.513, 7.105], [7.08, 10.433, 15.53], [9.575, 1.524, 23.516], [4.327, 9.357, 22.416], [0.828, 7.918, 23.94], [6.076, 1.522, 23.517], [0.739, 2.984, 18.313], [9.575, 6.773, 23.515], [0.839, 4.36, 20.259], [2.577, 8.24, 22.123], [7.825, 9.36, 22.419], [2.576, 6.77, 23.512], [1.81, 4.787, 15.293], [0.823, 5.477, 23.882], [0.826, 4.106, 22.414], [9.653, 5.64, 19.761], [7.821, 5.48, 23.889], [2.636, 0.565, 19.824], [10.127, 10.365, 15.909], [7.827, 2.672, 23.943], [0.241, 7.427, 14.879], [6.076, 2.992, 22.127], [9.46, 1.695, 18.032], [7.827, 7.921, 23.943], [4.325, 7.918, 23.941], [7.824, 4.11, 22.417], [9.195, 2.245, 14.397], [8.493, 6.547, 14.313], [6.04, 0.312, 19.837], [7.841, 9.598, 20.298], [2.576, 2.99, 22.122], [4.324, 2.669, 23.941], [8.69, 1.142, 15.925], [7.821, 0.231, 23.891], [9.564, 0.271, 21.932], [0.796, 1.645, 19.854], [7.43, 8.22, 14.197], [0.828, 2.668, 23.94], [2.572, 0.266, 21.93], [2.503, 5.682, 19.708], [9.563, 4.246, 18.33], [7.739, 6.802, 19.669], [4.573, 3.004, 18.681], [0.972, 2.534, 16.235], [2.451, 9.871, 18.156], [1.804, 4.837, 17.99], [0.826, 9.356, 22.415], [9.575, 8.245, 22.128], [6.071, 0.27, 21.931], [0.823, 0.228, 23.884], [4.326, 4.108, 22.414], [2.573, 5.516, 21.93], [0.995, 6.957, 20.014], [4.224, 4.402, 20.216], [6.076, 6.77, 23.516], [6.07, 5.519, 21.929], [6.007, 5.734, 19.863], [0.884, 9.666, 20.307], [9.71, 5.138, 15.424], [4.326, 0.227, 23.887], [7.652, 2.84, 16.589], [6.077, 8.243, 22.128], [4.253, 9.619, 20.2], [9.564, 5.52, 21.93], [7.838, 3.03, 18.606], [9.558, 0.516, 19.843], [9.576, 2.994, 22.128], [2.576, 1.521, 23.514], [0.807, 6.097, 16.394], [4.326, 5.476, 23.886], [4.352, 6.765, 19.169], [7.924, 4.387, 20.316], [4.357, 1.614, 20.174], [3.029, 3.123, 15.682], [9.615, 9.552, 18.416], [7.535, 7.839, 16.645], [6.021, 2.077, 13.773], [0.862, 8.472, 18.616], [2.029, 6.838, 13.04], [1.502, 0.369, 15.28], [0.14, 3.598, 14.429], [6.072, 1.738, 18.352], [9.945, 6.94, 18.017], [7.018, 5.399, 14.61], [7.86, 1.608, 20.075], [4.179, 3.714, 14.089], [4.553, 3.699, 16.737], [5.044, 0.094, 14.193], [5.568, 9.615, 12.465], [3.526, 1.18, 15.427], [6.151, 9.347, 18.379], [7.966, 8.394, 18.497], [6.244, 3.696, 15.312], [4.17, 8.55, 17.8], [3.25, 4.931, 11.753]]}, "structure_after_r2SCAN": {"cell_angstrom": [10.5, 10.5, 29.0], "elements": "Si O O O O O O Si O Si O O Si O Si Si O O O O O O O Si O Si Si Si O Si O O Si O Si O O O Si Si O O O O O O Si Si O O O O O O Si Si O O O O O Si Si O O O O Si O Si O Si O Hf Hf O Hf Hf Hf O O Hf Hf O O Hf Hf O Hf O O O O O O O Hf O Hf Hf O O O Hf O O O O O O Hf O O Hf O O O Hf O O O Hf O O O Hf O Hf O O O O O O O Hf Hf O Hf Hf O O O O Zr O O O Zr O Tm Zr O O O O O O Tm O O O Zr Tm Tm O", "tags": "0001010101010001011001101010100111000001011010011110001100101100101111101222212122212212112121222111122122112211111112222221122111212121122121111111111111111111111111", "positions_angstrom": [[4.192, 7.309, 6.179], [10.113, 2.678, 6.855], [5.676, 0.878, 5.057], [2.983, 1.997, 18.119], [7.445, 2.252, 6.562], [5.449, 8.679, 15.619], [2.158, 2.069, 6.333], [6.447, 9.151, 11.086], [2.629, 6.923, 5.951], [2.47, 1.446, 12.18], [1.363, 6.406, 8.279], [1.923, 10.501, 11.742], [7.486, 5.762, 8.513], [6.693, 7.176, 8.4], [5.198, 10.013, 5.876], [8.558, 0.242, 9.729], [8.448, 8.192, 6.312], [7.74, 5.468, 10.083], [8.947, 6.075, 12.398], [10.499, 6.681, 5.912], [5.989, 3.708, 5.189], [3.981, 3.421, 9.574], [1.265, 8.634, 9.953], [3.377, 1.341, 7.129], [9.943, 10.471, 10.597], [1.363, 6.176, 6.652], [1.36, 8.065, 13.676], [5.959, 2.256, 5.939], [6.511, 4.162, 18.175], [1.162, 3.162, 7.015], [6.44, 9.789, 6.897], [1.924, 1.995, 13.613], [0.832, 7.076, 9.667], [2.042, 2.371, 10.938], [8.837, 1.728, 7.16], [5.156, 6.067, 5.819], [8.263, 9.516, 8.715], [6.666, 4.734, 7.559], [5.213, 7.354, 9.017], [2.01, 5.559, 12.088], [4.788, 8.552, 5.273], [5.628, 3.709, 11.477], [4.866, 5.94, 9.825], [4.737, 2.256, 7.039], [7.261, 0.065, 10.703], [1.644, 3.34, 8.57], [6.424, 5.077, 5.965], [5.187, 2.736, 12.693], [2.486, 7.126, 17.361], [4.126, 1.498, 12.33], [1.58, 6.101, 10.667], [8.926, 6.031, 7.83], [8.643, 1.626, 8.767], [3.774, 10.405, 6.545], [7.058, 8.654, 15.315], [8.494, 6.652, 10.962], [4.245, 7.67, 7.776], [7.83, 5.786, 5.464], [5.315, 8.638, 9.995], [1.404, 4.589, 6.328], [2.352, 9.12, 14.363], [0.702, 9.581, 11.161], [8.938, 6.659, 6.319], [8.978, 0.225, 6.547], [0.374, 8.669, 12.499], [2.813, 1.052, 8.626], [9.768, 7.09, 10.062], [2.655, 2.495, 9.459], [0.891, 4.511, 12.605], [4.496, 4.562, 10.61], [7.537, 7.935, 11.149], [8.029, 9.513, 7.105], [7.352, 10.296, 15.287], [9.88, 1.304, 23.247], [4.632, 9.137, 22.146], [1.133, 7.698, 23.67], [6.381, 1.302, 23.247], [1.008, 2.794, 18.132], [9.88, 6.553, 23.246], [1.144, 4.142, 19.997], [2.882, 8.021, 21.853], [8.13, 9.14, 22.149], [2.881, 6.55, 23.243], [2.095, 4.68, 15.022], [1.128, 5.258, 23.612], [1.131, 3.887, 22.144], [9.933, 5.425, 19.526], [8.126, 5.26, 23.619], [2.917, 0.386, 19.555], [10.404, 10.251, 15.631], [8.132, 2.452, 23.673], [0.413, 7.333, 14.848], [6.381, 2.773, 21.858], [9.769, 1.501, 17.814], [8.132, 7.702, 23.673], [4.63, 7.698, 23.672], [8.13, 3.89, 22.147], [9.467, 2.112, 14.045], [8.757, 6.477, 14.29], [6.356, 0.114, 19.549], [8.169, 9.372, 20.04], [2.881, 2.77, 21.852], [4.629, 2.449, 23.671], [8.975, 1.003, 15.56], [8.126, 0.011, 23.622], [9.869, 0.051, 21.662], [1.066, 1.426, 19.67], [7.67, 8.098, 13.949], [1.133, 2.449, 23.671], [2.876, 0.046, 21.661], [2.809, 5.513, 19.392], [9.837, 4.053, 18.098], [8.02, 6.578, 19.408], [4.85, 2.779, 18.417], [1.252, 2.394, 16.086], [2.618, 9.737, 17.775], [2.067, 4.615, 17.741], [1.132, 9.137, 22.145], [9.88, 8.025, 21.858], [6.376, 0.05, 21.661], [1.128, 0.008, 23.614], [4.631, 3.888, 22.144], [2.878, 5.296, 21.66], [1.273, 6.722, 19.839], [4.515, 4.182, 19.942], [6.381, 6.55, 23.246], [6.375, 5.299, 21.66], [6.323, 5.478, 19.592], [1.216, 9.446, 20.055], [10.012, 4.944, 15.324], [4.631, 0.007, 23.617], [7.957, 2.635, 16.327], [6.382, 8.023, 21.858], [4.481, 9.385, 19.804], [9.869, 5.3, 21.66], [8.137, 2.807, 18.328], [9.844, 0.309, 19.577], [9.881, 2.774, 21.858], [2.881, 1.301, 23.244], [1.088, 5.862, 16.185], [4.631, 5.256, 23.616], [4.703, 6.549, 18.94], [8.196, 4.159, 20.059], [4.677, 1.378, 19.936], [3.25, 2.994, 15.364], [9.941, 9.357, 18.154], [7.92, 7.726, 16.357], [6.349, 1.999, 13.562], [1.141, 8.221, 18.437], [2.224, 6.827, 13.075], [1.928, 0.114, 15.737], [0.388, 3.454, 14.163], [6.346, 1.512, 18.059], [10.198, 6.759, 17.86], [7.28, 5.374, 14.74], [8.126, 1.382, 19.809], [4.524, 3.614, 13.909], [4.709, 3.566, 16.548], [5.33, 0.055, 14.097], [5.673, 9.449, 12.44], [3.855, 1.067, 15.348], [6.49, 9.122, 18.149], [8.308, 8.173, 18.246], [6.462, 3.618, 15.198], [4.477, 8.353, 17.647], [3.433, 4.856, 11.792]]}, "notes_on_the_results": {"known_limit": "Where our DFT code holds a lanthanide's 4f shell in the core, it uses pslibrary's PAW files with an added f projector. That projector was set by agreement with VASP, so a repeat in VASP isn't wholly independent. "}, "run_times": ["melt and quench of 2 cells with the learned potential PET-MAD, 64 runs (166 atoms): 2,627 to 6,850 s each on 4 vCPUs (AMD EPYC, Intel Xeon).", "r²SCAN relaxation in our DFT code, 128 runs (166 atoms): 137 to 1,995 s each on 16 vCPUs (AMD EPYC, Intel Xeon).", "HSE06 single point in our DFT code, 4 runs (166 atoms): 693 to 1,357 s each on 16 vCPUs (AMD EPYC, Intel Xeon)."]}